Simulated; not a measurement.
{"formula": "Na2CS3", "space_group": "C2/c", "property": "electronic permittivity and Born charges", "method": {"name": "HSE06 perturbation theory, with the ions held, on the structure from r²SCAN", "program": "dft", "known_error": "In our tests of HSE06 on 19 crystals without moments, the electronic permittivity was typically 2% from the measured one, and at worst 35% too low."}, "notes": ["The indices and the reflectance, at normal incidence, hold well below the gap and above the vibrations, and the polarisability is by Clausius and Mossotti's relation. A single permittivity is a mean over directions, and the single index and the reflectance follow from the mean electronic permittivity. The principal indices are listed lowest first, and the birefringence is their spread.", "Tensors have x along a and y in the plane of a and b, and a Born tensor is that of the atom at its site's listed position, with a row for each direction of the field. An element's sites are numbered in the structure's order.", "The structure's stability wasn't tested in HSE06.", "The remaining notes are on the crystal's structure and ground state.", "The gap in r²SCAN is typically 20 to 30% too narrow, by our tests."], "caution": "Some of these results are doubtful; see the notes after them.", "values": {"electronic_permittivity": 3.54, "refractive_index": 1.88, "principal_refractive_indices": [1.665, 1.97, 1.99], "birefringence": 0.326, "reflectance_below_the_gap": 0.094, "electronic_polarisability_Å3_per_formula_unit": 14.1, "electronic_permittivity_tensor": [[3.27, 0, 0.55], [0, 3.96, 0], [0.55, 0, 3.39]], "born_charges_e": [{"site": "Na", "mean": 1.14, "tensor": [[1.13, -0.19, -0.05], [-0.07, 1.17, -0.15], [-0.03, -0.17, 1.11]]}, {"site": "C", "mean": 1.48, "tensor": [[0.73, 0, 1.48], [0, 2.53, 0], [1.48, 0, 1.19]]}, {"site": "S1", "mean": -1.39, "tensor": [[-0.76, 0, -0.14], [0, -2.5, 0], [-0.2, 0, -0.9]]}, {"site": "S2", "mean": -1.19, "tensor": [[-1.12, 0.3, -0.62], [0.35, -1.19, 0.35], [-0.61, 0.3, -1.26]]}]}, "structure": {"cell": {"a": 10.006, "b": 6.329, "c": 8.511, "beta": 107.14}, "sites": [["Na", "8f", 0.1293, 0.2013, 0.108], ["C", "4e", 0, 0.5886, 0.25], ["S", "4e", 0, 0.8607, 0.25], ["S", "8f", 0.132, 0.4512, 0.3873]], "relaxed_in": "r²SCAN", "starting_structure": "a calculated one from the Materials Project"}, "ground_state": {"method": "r²SCAN", "program": "dft", "energy_above_hull_meV_per_atom": 98, "magnetic_order": "none"}, "notes_on_the_results": {"notes": ["Where the gap without exact exchange is narrow or closed, as it is here, HSE06's electronic permittivity can be far off."]}, "run_times": {"this_property": ["HSE06 single point (12 atoms, 18 k-points): 13 s on 16 vCPUs (Intel Xeon).", "HSE06 DFPT permittivity and Born charges with their ground state (12 atoms, 18 k-points, further k-points of its own for the field's response): 69 s on 16 vCPUs (Intel Xeon).", "Together these used 22 vCPU-minutes."]}}